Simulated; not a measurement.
{"formula": "Y2Pd3GaSn4", "space_group": "P-4m2", "property": "electric field gradients and quadrupole couplings", "method": {"name": "r²SCAN", "program": "our DFT code", "known_error": "In our tests on 74 crystals, 83 quadrupole couplings of various elements lay typically 10% from the measured ones, and within 25% four times in five, though small ones can be far off."}, "notes": ["The gradients are for atoms at rest. Vzz is the tensor's principal value of largest size. A coupling is the size of eQVzz/h, for the isotope's tabulated quadrupole moment Q (Stone, IAEA, INDC(NDS)-0833, 2021). A site's number counts its element's sites in the structure's order.", "Spin–orbit coupling is left out, which can move the gradients at and beside Sn. In our tests it moved some heavy elements' by next to nothing, and Bi's in Bi₂Se₃ by over half."], "caution": "Some of these results are doubtful; see the notes after them.", "values": {"sites": {"Y": {"Vzz_1e21_V_per_m2": 5.1, "asymmetry": 0.07}, "Pd1": {"Vzz_1e21_V_per_m2": -3.35, "asymmetry": 0.0, "isotope": "105Pd", "quadrupole_coupling_size_MHz": 53.4, "highest_NQR_line_MHz": 16.0}, "Pd2": {"Vzz_1e21_V_per_m2": -4.11, "asymmetry": 0.35, "isotope": "105Pd", "quadrupole_coupling_size_MHz": 65.6, "highest_NQR_line_MHz": 19.2}, "Ga": {"Vzz_1e21_V_per_m2": -3.02, "asymmetry": 0.0, "Vzz_axis": "along c", "isotope": "69Ga", "quadrupole_coupling_size_MHz": 12.5, "highest_NQR_line_MHz": 6.24}, "Sn1": {"Vzz_1e21_V_per_m2": -11.9, "asymmetry": 0.0}, "Sn2": {"Vzz_1e21_V_per_m2": -12.6, "asymmetry": 0.0}, "Sn3": {"Vzz_1e21_V_per_m2": 7.33, "asymmetry": 0.51}}}, "structure": {"cell": {"a": 4.273, "c": 11.829}, "sites": [["Y", "2g", 0, 0.5, 0.2486], ["Pd", "1a", 0, 0, 0], ["Pd", "2g", 0, 0.5, 0.6421], ["Ga", "1b", 0.5, 0.5, 0], ["Sn", "1c", 0.5, 0.5, 0.5], ["Sn", "1d", 0, 0, 0.5], ["Sn", "2g", 0, 0.5, 0.8589]], "relaxed_in": "r²SCAN", "starting_structure": "a guess, made by putting other elements into a known structure and scaling its cell"}, "ground_state": {"method": "r²SCAN", "program": "our DFT code", "energy_above_hull_meV_per_atom": 80, "magnetic_order": "none"}, "notes_on_the_results": {"notes": ["By Löwdin's projections, Ga's p orbital along the axis of Vzz holds 0.80 electrons, and the two across it 0.75 each on average. These counts move charge from anions to cations, so they compare only between sites with like neighbours, and to about 0.03 electron. In our tests an imbalance of under 0.2 electron followed the gradient poorly.", "The gradient at Pd1 and Pd2 is what is left of large parts that cancel. In our repeats of gradients over 0.3 × 10²¹ V/m² that passed our other checks, our DFT code's and VASP's sizes differed by over a quarter at 3 of 36 sites of Pd and 12 of 55 of Pt.", "At Y, Pd1, Pd2, Sn1, Sn2 and Sn3, a coarser mesh of k-points may change the gradient by up to a quarter, or by 0.04 × 10²¹ V/m² where it is small."]}, "run_times": {"this_property": ["Our DFT code, r²SCAN single point with electric field gradients (10 atoms, 1,960 k-points): 16 s on 16 vCPUs (AMD EPYC).", "Our DFT code, r²SCAN single point with electric field gradients (10 atoms, 864 k-points): 56 s on 4 vCPUs (AMD EPYC).", "Our DFT code, r²SCAN single point (10 atoms, 384 k-points): 42 s on 4 vCPUs (AMD EPYC).", "Together these used 11 vCPU-minutes."]}}